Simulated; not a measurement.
{"title": "A matched pair for the selective deposition of Mo: Mo(C₆H₆)₂, with AcOH as the inhibitor, on TiN(100) and on SiO₂", "precursor": "Mo(C₆H₆)₂ [bis(benzene)molybdenum]", "inhibitor": "AcOH [acetic acid]", "co-reactant": "H₂ [hydrogen]", "series": ["Selective deposition: each precursor, after AcOH [acetic acid], on two surfaces. The first is bare TiN(100), and the second is amorphous SiO₂ with 4.1 OH per nm²", "Selective deposition: Mo(C₆H₆)₂ [bis(benzene)molybdenum], after each inhibitor, on two surfaces. The first is bare TiN(100), and the second is amorphous SiO₂ with 4.1 OH per nm²"], "method": "Plane-wave PAW DFT, on periodic slabs. Learned potentials quenched any glass and proposed the poses and paths, and r²SCAN+rVV10 refined the lowest, so it gives the structures, bond lengths and charges. The other functionals' energies are single points on those structures, with hybrids only where the slab has a gap. A lower pose or path may exist, and only a few sorts of first reaction were searched. On a layer those were up to three sorts at what is left of the surface, and one attack on the inhibitor.", "known_errors": "Such calculations failed our test of whether they predict a measured selectivity. A kinetic rule, which we fixed beforehand, turned their energies into a call of growth on one surface, on the other, or with no selectivity. It was right for 22 of 50 published cases (44%), where always saying “no selectivity” is right for 25. Of the 25 selective cases it got 6 and had 3 backwards, and it called 9 of the other 25 selective. Where all the functionals agreed it was right for 19 of 38. On 24 further cases it got 11, as does that same guess. This tests the slabs, the energies and that rule together, and says nothing of any one energy's accuracy. The simpler comparisons of rates that are given here weren't tested themselves, and neither they nor the methods' agreement should be read as a forecast of whether or where a film grows. Each surface is one small, ideal patch, which is taken to stay as it is. A rate is that of the most reactive site that was found, however scarce, so a face with few such sites can seem as reactive as one with many. Steps, grain boundaries, dirt, later reactions, the precursor's decomposition in the gas and the growth of nuclei are left out, so a ratio of first steps' rates isn't a film's selectivity. This method's transition states missed our check against measurements: r²SCAN+rVV10 put 18 of 19, mostly of small molecules on silicon and metals, lower against the gas than experiments do, and was off by 0.38 eV on average (76% of their mean size, or 3.7 decades in a rate at 250 °C), and rev-vdW-DF2 by 0.30 eV (59%). A second check judged r²SCAN+rVV10's mean errors by pass marks that we fixed beforehand. Its measurements are mostly of small molecules, and its desorptions mostly of weakly bound ones, near 200 K. The 55 free-energy barriers to desorption from metals were 22% off, mostly too high, which passes, but is no better than guessing one value for all (rev-vdW-DF2 was 30% off, mostly too low, and misses). Without Au and Ag r²SCAN+rVV10's error is 32%, which would miss. The 31 on bare oxides and graphite were 18% off, which passes (rev-vdW-DF2 was 29% off, and misses). The 20 prefactors of desorption were 1.5 decades off, mostly too high, which only just passes, but is no better than guessing one value for all. The 16 free-energy barriers to a first reaction on metals were 26% off, mostly too low, which misses (rev-vdW-DF2 was 26% off, mostly too low, and misses). The 14 free-energy barriers to a layer's decomposition on metals were 51% off, mostly too high, which misses, and is no better than guessing one value for all (rev-vdW-DF2 was 50% off, and misses). The worst was four times too high, in a perfect layer that left its fragments no free site, and 3 more layers gave no value. The 10 chances that a precursor reacts at a collision were 4.2 decades off, too high in 8, which misses, and is no better than guessing one value for all (rev-vdW-DF2 was 4.0 decades off, too high in 8, and misses). About half of those references are our estimates from the dose that saturates a face, whereas the calculation is for its best site. The 12 chances that H₂ or CH₄ reacts at a collision with a metal were 1.6 decades off, too high in 12, which passes (rev-vdW-DF2 was 1.0 decades off, too high in 10, and passes). The 43 full layers' densities were 27% off, which misses. On metals the outcome was right for 42 of 43 molecules that react on heating, and 18 of 27 that leave whole, which misses. Another 5 of its slowest cases hadn't ended. No rate was checked for a precursor of Mo, Ru or Hf, on a native oxide, or for any precursor on a layer. The SiO₂ slab isn't in its lowest form. The values here count from the slab as it was prepared, unless they say otherwise.", "definitions": "Energies are electronic ones, in eV, with no zero-point term. A binding energy, a top and a reaction energy count from the surface and the molecule apart, and are negative where they lie lower. A reaction's top is its highest saddle, or what stands in for one, and its products may lie higher still. Its barrier is that top above the whole molecule's bound state, as it's given. No barrier was searched between that state and the gas or a path's start, so the desorption barrier is taken as the binding's size. A reaction's values are those of the site where its path was followed, and its product may lie lower at another. A table of the fastest reaction's rates takes each method's own fastest at each temperature. But on a layer each reaction's way in from the gas was followed too, and gives the top where it's the harder step. A layer's loss counts from the intact layer, with any co-reactant apart. It's that of one of the better-held molecules, so a weaker one may go sooner, and the last ones later. A method that has no value for it is given r²SCAN+rVV10's in the fates. Those and the uptakes are a freshly dosed layer's, before any co-reactant. A star marks what is bound to the surface, and ·H a molecule or ligand that has taken up a hydrogen.", "rates": {"about": "Rates are by transition-state theory, from each named method's energies on r²SCAN+rVV10's structures, with a value for each temperature. The spread is the range of the methods' logarithms. rev-vdW-DF2 and optB88-vdW are close kin, so their agreement shows little. Gases are ideal, with their translation, rigid rotation, symmetry number and spin. Calculated vibrations are r²SCAN+rVV10's harmonic ones, of the whole molecule and of the surface's light atoms that it engages. A small imaginary one counts as real, and any under 50 cm⁻¹ is raised to that. Estimated vibrations come from a rule of ours, which turns a gas's rigid motions into soft vibrations and is fitted to calculated ones, so their prefactors are only typical ones. On 919 calculated states, most of them outside that fit, it misses the free energy's thermal part by 12% on average (about 13-fold in a rate at 280 °C), and by far more with bulky ligands, so it's shifted to match a like calculated state where there is one. For a bulky precursor that is bonded or reacting on an insulator's layer, that shift instead comes from fits of ours to how tightly its structure is held, made on about 4,000 calculated states. With each face left out in turn, they miss those states' thermal part by 5% on average (about threefold in a rate at 250 °C). They're less sure in the most crowded states, and at a top that is no saddle. On a conductor's layer the same fits are used, and are less sure, since they were made on insulators. They're corrected there by half of their mean miss on the clean face, for that precursor or else for others. Every site is taken to cover 0.2 nm², to match the calculated one, to ignore its neighbours and to trap each molecule that strikes it while it's empty. Desorption follows from that by detailed balance. “At once” marks a constant over kT/h, about 10¹³ s⁻¹, where this theory fails and no spread is given. A reaction's rate is how fast an unreacted site is converted for good, if that were its only reaction. A product can fall back until its by-product leaves, or until a further step uses it up, which is assumed to take a second. Only the time that a site spends unreacted is counted, so a rate can exceed that step's. A layer's group that leaves as a molecule counts as lost only once it's in the gas. An H atom that splits off an arriving molecule on a metal is assumed not to return. The rate includes the wait for a molecule, so it can't exceed the collisions, and methods that all reach that limit may still differ on the barrier. Tunnelling, other conformers and a weakly bound molecule's free gliding are left out, so the spread isn't the whole error. These are single steps on an ideal face, and not rates of growth.", "celsius": [150, 250, 350], "pressures_Pa": {"precursor": 10, "inhibitor": 100, "co-reactant": 100}}, "surfaces": {"TiN(100)": {"is": "bare TiN(100)", "work_function_eV": {"r²SCAN+rVV10": 2.79}}, "SiO₂": {"is": "amorphous SiO₂ with 4.1 OH per nm²", "note": "This is one patch of 1.5 nm² of one glass, whose sites differ from each other and from other patches'. It has strained small rings, and hollows about 5 Å deep.", "slab's_band_edges_from_the_vacuum_eV": {"r²SCAN+rVV10": {"highest_filled": -8.15, "lowest_empty": -1.93}, "HSE06-D3(BJ)": {"highest_filled": -9.09, "lowest_empty": -1.75}}}}, "precursor_on_the_clean_surfaces": {"TiN(100)": {"whole_molecule": {"held_by": "no bond or hydrogen bond, going by distances", "shortest_distances_Å": {"its C to the face's Ti": 3.1}, "bader_charge_of_the_bound_molecule_e": -0.06, "binding_energy_eV": {"r²SCAN+rVV10": -0.91, "rev-vdW-DF2": -0.72, "optB88-vdW": -0.88, "spread": "0.19 eV (21%)"}, "vibrations": "calculated", "desorption": {"log10_prefactor_per_second_at_250_C": 16.1, "log10_rate_constant_per_second": {"r²SCAN+rVV10": [6.4, 8.3, 9.5], "rev-vdW-DF2": [8.7, 10.1, 11.0], "optB88-vdW": [6.7, 8.5, 9.7], "spread": [2.3, 1.8, 1.5]}}}, "fastest_reaction_by_r²SCAN+rVV10_at_250_C": {"equation": "Mo(C₆H₆)₂ → C₁₂H₁₁Mo* + H*, by C–H scission, on the face's metal atoms", "doubts": ["Some of these results are doubtful; see the notes after them."], "sort": "scission of one of its C–H bonds on the face's metal atoms", "lengths_at_its_top_Å": {"C–H, parting": 1.66}, "bader_charge_of_the_gas's_atoms_at_its_end_e": -0.66, "reaction_energy_eV": {"r²SCAN+rVV10": -2.59, "rev-vdW-DF2": -2.24, "optB88-vdW": -2.53, "spread": "0.35 eV (14%)"}, "vibrations": "calculated", "log10_prefactor_per_second_at_250_C": 12.4, "notes_on_the_results": {"doubts": ["Its reaction energy is that of a lower form of the product, to which no way was calculated."]}}, "other_reactions": [{"equation": "Mo(C₆H₆)₂ → C₁₂H₁₁Mo* + H*, by C–H scission, with the H going to the face's N", "r²SCAN+rVV10": {"reaction_energy_eV": -0.06}, "notes_on_the_results": {"doubts": ["At 250 °C its product mostly falls back."]}}]}, "SiO₂": {"cell": "1.45 nm², 101 atoms before the gas, 1×1 k-points and 540 eV", "whole_molecule": {"held_by": "no bond or hydrogen bond, going by distances", "shortest_distances_Å": {"its Mo to the face's H": 2.81}, "bader_charge_of_the_bound_molecule_e": 0.11, "binding_energy_eV": {"r²SCAN+rVV10": -1.07, "rev-vdW-DF2": -0.94, "optB88-vdW": -1.21, "HSE06-D3(BJ)": -1.13, "ωB97M-V": -1.14, "spread": "0.27 eV (25%)"}, "vibrations": "calculated", "desorption": {"log10_prefactor_per_second_at_250_C": 16.7, "log10_rate_constant_per_second": {"r²SCAN+rVV10": [5.6, 7.7, 9.2], "rev-vdW-DF2": [7.2, 9.0, 10.2], "optB88-vdW": [4.0, 6.5, 8.1], "HSE06-D3(BJ)": [4.9, 7.2, 8.7], "ωB97M-V": [4.8, 7.1, 8.6], "spread": [3.2, 2.5, 2.1]}}}, "fastest_reaction_by_r²SCAN+rVV10_at_250_C": {"equation": "O–H* + Mo(C₆H₆)₂ → O–Mo(C₆H₆)(C₆H₆·H)*", "doubts": ["Some of these results are doubtful; see the notes after them."], "sort": "addition of the face's O–H to its C₆H₆ ligand and its Mo", "lengths_at_its_top_Å": {"O–H, parting": 3.29, "H–C, forming": 2.34, "Mo–O, forming": 2.79}, "bader_charge_of_the_gas's_atoms_at_its_end_e": 0.84, "reaction_energy_eV": {"r²SCAN+rVV10": -1.01, "rev-vdW-DF2": -0.96, "optB88-vdW": -1.34, "HSE06-D3(BJ)": -0.91, "ωB97M-V": -0.94, "spread": "0.43 eV (43%)"}, "vibrations": "calculated", "log10_prefactor_per_second_at_250_C": 12.3, "notes_on_the_results": {"doubts": ["By r²SCAN+rVV10 at 250 °C its product mostly falls back, so its rate rests on the assumed further step, and would be higher if that is quicker.", "Another proposed path, which might be lower, came to nothing in DFT.", "Its reaction energy is that of a lower form of the product, to which no way was calculated."]}}, "other_reactions": [{"equation": "Mo(C₆H₆)₂ → Mo(C₆H₆)* + C₆H₆", "no_result": "DFT followed it, but its top, its product or its rate was unsound, so its values are left out. As calculated it wasn't clearly faster than those that are given, though it might be."}]}}, "inhibitor_on_the_clean_surfaces": {"TiN(100)": {"doubts": ["Some of these results are doubtful; see the notes after them."], "whole_molecule": {"held_by": "1 bond between its O and the face's Ti and 1 hydrogen bond between its H and the face's N", "shortest_distances_Å": {"its O to the face's Ti": 2.17, "its H to the face's N": 1.56}, "its_most_stretched_bond": "O–H, by 9%", "bader_charge_of_the_bound_molecule_e": -0.11, "binding_energy_eV": {"r²SCAN+rVV10": -1.21, "rev-vdW-DF2": -1.04, "optB88-vdW": -1.12, "spread": "0.17 eV (14%)"}, "vibrations": "calculated", "desorption": {"log10_prefactor_per_second_at_250_C": 17.2, "log10_rate_constant_per_second": {"r²SCAN+rVV10": [3.3, 5.9, 7.7], "rev-vdW-DF2": [5.2, 7.5, 9.1], "optB88-vdW": [4.4, 6.8, 8.5], "spread": [1.9, 1.6, 1.4]}}}, "fastest_reaction_by_r²SCAN+rVV10_at_250_C": {"equation": "AcOH → OAc* + H*, by O–H scission, with the H going to the face's N", "sort": "scission of its O–H bond at the face's N", "lengths_at_its_top_Å": {"O–H, parting": 1.17, "H–N, forming": 1.35}, "bader_charge_of_the_gas's_atoms_at_its_end_e": -0.4, "reaction_energy_eV": {"r²SCAN+rVV10": -1.87, "rev-vdW-DF2": -1.57, "optB88-vdW": -1.7, "spread": "0.30 eV (16%)"}, "vibrations": "calculated"}, "notes_on_the_results": {"doubts": ["The program warned of the electronic state or energy of the bound molecule (density in vacuum)."]}}, "SiO₂": {"cell": "1.45 nm², 101 atoms before the gas, 1×1 k-points and 540 eV", "whole_molecule": {"held_by": "2 hydrogen bonds between its O and the face's H and 1 hydrogen bond between its H and the face's O", "shortest_distances_Å": {"its O to the face's H": 1.74, "its H to the face's O": 1.82}, "bader_charge_of_the_bound_molecule_e": 0.03, "binding_energy_eV": {"r²SCAN+rVV10": -1.1, "rev-vdW-DF2": -1.05, "optB88-vdW": -1.18, "HSE06-D3(BJ)": -1.12, "ωB97M-V": -1.06, "spread": "0.13 eV (12%)"}, "vibrations": "calculated", "desorption": {"log10_prefactor_per_second_at_250_C": 17.8, "log10_rate_constant_per_second": {"r²SCAN+rVV10": [5.9, 8.2, 9.7], "rev-vdW-DF2": [6.5, 8.7, 10.1], "optB88-vdW": [4.9, 7.4, 9.0], "HSE06-D3(BJ)": [5.7, 8.0, 9.6], "ωB97M-V": [6.4, 8.6, 10.0], "spread": [1.6, 1.3, 1.1]}}}, "fastest_reaction_by_r²SCAN+rVV10_at_250_C": {"equation": "OH* + AcOH → OAc* + H₂O", "sort": "condensation of its O–H with the face's O–H group", "lengths_at_its_top_Å": {"O–H, parting": 1.17, "Si–O, parting": 1.78, "H–O, forming": 1.22, "Si–O, forming": 1.84}, "reaction_energy_with_the_by_product_in_the_gas_eV": {"r²SCAN+rVV10": 0.02, "rev-vdW-DF2": 0.08, "optB88-vdW": -0.01, "HSE06-D3(BJ)": 0.03, "ωB97M-V": -0.02, "spread": "0.10 eV"}, "the_same_with_the_product_settled_to_a_lower_form_which_the_rates_do_not_use_eV": {"r²SCAN+rVV10": -0.14, "rev-vdW-DF2": -0.14, "optB88-vdW": -0.2, "HSE06-D3(BJ)": -0.17, "ωB97M-V": -0.16, "spread": "0.06 eV (43%)"}, "desorption_barrier_of_the_by_product_eV": {"r²SCAN+rVV10": 0.55, "rev-vdW-DF2": 0.53, "optB88-vdW": 0.59, "HSE06-D3(BJ)": 0.54, "ωB97M-V": 0.48, "spread": "0.11 eV (20%)"}, "vibrations": "calculated", "log10_prefactor_per_second_at_250_C": 12.2}, "other_reactions": [{"equation": "AcOH → OAc* + H*, by O–H scission, opening one of the face's Si–O bonds", "doubts": ["Its top is the highest structure on the lowest way through all that DFT's search calculated, and may be no true saddle.", "Some of these results are doubtful; see the notes after them."], "r²SCAN+rVV10": {"reaction_energy_eV": -0.92}, "notes_on_the_results": {"doubts": ["At 250 °C its product mostly falls back.", "Its top has no imaginary vibration among the atoms that were moved, so it's very flat, or needs more of the face to move."]}}]}}, "inhibitor_layers": {"TiN(100)": {"form": "a layer of C₂H₃O₂ from AcOH, held by O–Ti bonds (AcOH → C₂H₃O₂* + ½ H₂)", "molecules_in_the_cell": 10, "molecules_per_nm2": 5.6, "height_Å": 4.5, "bonds_to_the_face": {"O–Ti": {"for_each_molecule": 2.0, "mean_Å": 2.05}}, "share_of_the_face_hidden_from_above": 0.87, "widest_opening_from_above_Å": 1.7, "widest_opening_with_one_missing_Å": 4.1, "energy_of_adding_the_first_eV": {"r²SCAN+rVV10": -2.52, "rev-vdW-DF2": -2.22, "optB88-vdW": -2.38, "spread": "0.30 eV (12%)"}, "loss_by_heat": {"equation": "C₂H₃O₂* → C₂H₃O* + O*", "doubts": ["An acid's layer on a metal may also decompose by C–H scission, which wasn't searched, and so may go far sooner than this.", "Some of these results are doubtful; see the notes after them."], "reaction_energy_eV": {"r²SCAN+rVV10": 1.97, "rev-vdW-DF2": 2.08, "optB88-vdW": 1.93, "spread": "0.15 eV (8%)"}, "vibrations": "calculated and estimated", "log10_rate_of_crossing_its_top_per_molecule_per_second": {"r²SCAN+rVV10": [-13.0, -7.9, -4.5], "rev-vdW-DF2": [-13.8, -8.6, -5.1], "optB88-vdW": [-12.5, -7.6, -4.2], "spread": [1.3, 1.0, 0.9]}, "notes_on_the_results": {"doubts": ["By r²SCAN+rVV10 at 250 °C its product mostly falls back, so its rate of crossing is an upper limit on its decomposing by this path.", "In C₂H₃O₂* → C₂H₃O* + O* nothing was followed to the gas. Its products lie where the path ended, which may be far above their lowest places. So the molecule may decompose nearly as fast as it crosses that top."]}}, "loss_by_H₂": {"equation": "C₂H₃O₂* + H₂ → AcOH + H*", "doubts": ["Some of these results are doubtful; see the notes after them."], "note": "In r²SCAN+rVV10 its top is crossed far faster than this, and the rate is set by the escape of what leaves.", "reaction_energy_with_the_by_product_adsorbed_eV": {"r²SCAN+rVV10": 1.04, "rev-vdW-DF2": 1.06, "optB88-vdW": 1.09, "spread": "0.05 eV (5%)"}, "reaction_energy_with_the_by_product_in_the_gas_eV": {"r²SCAN+rVV10": 2.88, "rev-vdW-DF2": 2.73, "optB88-vdW": 2.93, "spread": "0.20 eV (7%)"}, "vibrations": "calculated", "log10_rate_per_molecule_per_second": {"r²SCAN+rVV10": [-26.1, -19.5, -15.0], "rev-vdW-DF2": [-24.4, -18.1, -13.8], "optB88-vdW": [-26.7, -20.0, -15.4], "spread": [2.3, 1.9, 1.6]}, "notes_on_the_results": {"doubts": ["Another proposed path, which might be lower, came to nothing in DFT.", "Its saddle is very loose, or another motion's."]}}}, "SiO₂": {"form": "a layer of C₂H₃O₂ from AcOH, held by O–Si bonds, in place of some of the face's OH (AcOH + OH* → C₂H₃O₂* + H₂O)", "molecules_in_the_cell": 5, "molecules_per_nm2": 3.4, "height_Å": 2.2, "bonds_to_the_face": {"O–Si": {"for_each_molecule": 1.0, "mean_Å": 1.65}}, "hydrogen_bonds": {"the face's O–H to its O": {"for_each_molecule": 0.2, "mean_Å": 1.73}}, "share_of_the_face_hidden_from_above": 0.6, "widest_opening_from_above_Å": 4.5, "widest_opening_with_one_missing_Å": 7.0, "face's_protons_left_in_the_cell": {"O–H": 1}, "energy_of_adding_the_first_eV": {"r²SCAN+rVV10": -0.14, "rev-vdW-DF2": -0.14, "optB88-vdW": -0.2, "HSE06-D3(BJ)": -0.17, "ωB97M-V": -0.16, "spread": "0.06 eV (43%)"}, "loss_by_heat": {"equation": "C₂H₃O₂* + H* → AcOH", "doubts": ["Some of these results are doubtful; see the notes after them."], "reaction_energy_with_the_by_product_in_the_gas_eV": {"r²SCAN+rVV10": 1.58, "rev-vdW-DF2": 1.35, "optB88-vdW": 1.54, "HSE06-D3(BJ)": 1.57, "ωB97M-V": 1.6, "spread": "0.25 eV (16%)"}, "vibrations": "calculated", "log10_rate_per_molecule_per_second": {"r²SCAN+rVV10": [0.2, 3.3, 5.2], "rev-vdW-DF2": [2.6, 4.8, 6.3], "optB88-vdW": [0.8, 3.9, 5.8], "HSE06-D3(BJ)": [0.0, 2.8, 4.6], "ωB97M-V": [0.0, 3.3, 5.2], "spread": [2.6, 2.0, 1.7]}, "notes_on_the_results": {"doubts": ["The step C₂H₃O₂* + H* → AcOH uses up a cell's 1 remaining acidic H, so by itself it can take at most 1 of its 5 molecules, and only thins the layer.", "The layer is crowded, in that its weakest molecule gains 0.3 eV less than a lone one in r²SCAN+rVV10. Any one molecule's loss can relieve that, so a fast loss may only thin the layer."]}}, "loss_by_H₂": {"equation": "C₂H₃O₂* + H₂ → AcOH + H*", "doubts": ["Some of these results are doubtful; see the notes after them."], "reaction_energy_with_the_by_product_in_the_gas_eV": {"r²SCAN+rVV10": 1.15, "rev-vdW-DF2": 1.04, "optB88-vdW": 1.22, "HSE06-D3(BJ)": 1.04, "ωB97M-V": 1.14, "spread": "0.18 eV (16%)"}, "vibrations": "calculated", "log10_rate_per_molecule_per_second": {"r²SCAN+rVV10": [-16.6, -12.8, -10.3], "rev-vdW-DF2": [-16.5, -12.8, -10.2], "optB88-vdW": [-17.3, -13.4, -10.8], "HSE06-D3(BJ)": [-16.8, -13.0, -10.4], "ωB97M-V": [-18.7, -14.5, -11.7], "spread": [2.2, 1.7, 1.5]}, "notes_on_the_results": {"doubts": ["The layer is crowded, in that its weakest molecule gains 0.3 eV less than a lone one in r²SCAN+rVV10. Any one molecule's loss can relieve that, so a fast loss may only thin the layer."]}}}}, "precursor_on_a_full_layer": {"TiN(100)": {"not_searched": ["The clean face's reaction Mo(C₆H₆)₂ → C₁₂H₁₁Mo* + H*, by C–H scission, with the H going to the face's N wasn't searched here."], "whole_molecule": {"held_by": "no bond or hydrogen bond, going by distances", "shortest_distances_Å": {"its Mo to an inhibitor's H": 3.24}, "height_of_its_Mo_above_the_undisturbed_layer's_highest_heavy_atom_Å": 2.9, "bader_charge_of_the_bound_molecule_e": 0.06, "binding_energy_eV": {"r²SCAN+rVV10": -0.59, "rev-vdW-DF2": -0.44, "optB88-vdW": -0.68, "spread": "0.24 eV (41%)"}, "vibrations": "estimated", "desorption": {"log10_prefactor_per_second_at_250_C": 16.4, "log10_rate_constant_per_second": {"r²SCAN+rVV10": [10.8, 11.9, 12.6], "rev-vdW-DF2": [12.6, "at once", "at once"], "optB88-vdW": [9.6, 10.9, 11.8], "spread": [3.0, null, null]}}}}, "SiO₂": {"note": "These take the layer as given, though r²SCAN+rVV10 doesn't show it to stay at 150 or 250 or 350 °C.", "cell": "1.45 nm², with 126 atoms in the slab and its layer, 1×1 k-points and a cutoff of 540 eV", "not_searched": ["The clean face's reaction Mo(C₆H₆)₂ → Mo(C₆H₆)* + C₆H₆ wasn't searched here."], "whole_molecule": {"held_by": "no bond or hydrogen bond, going by distances", "shortest_distances_Å": {"its H to an inhibitor's O": 2.49}, "height_of_its_Mo_above_the_undisturbed_layer's_highest_heavy_atom_Å": 0.7, "bader_charge_of_the_bound_molecule_e": 0.02, "binding_energy_eV": {"r²SCAN+rVV10": -0.7, "rev-vdW-DF2": -0.63, "optB88-vdW": -0.9, "HSE06-D3(BJ)": -0.75, "spread": "0.27 eV (39%)"}, "vibrations": "estimated", "desorption": {"log10_prefactor_per_second_at_250_C": 16.4, "log10_rate_constant_per_second": {"r²SCAN+rVV10": [9.4, 10.8, 11.7], "rev-vdW-DF2": [10.3, 11.5, 12.3], "optB88-vdW": [7.0, 8.8, 10.0], "HSE06-D3(BJ)": [8.9, 10.3, 11.3], "spread": [3.3, 2.7, 2.3]}}}, "other_reactions": [{"equation": "O–H* + Mo(C₆H₆)₂ → O–Mo(C₆H₆)(C₆H₆·H)*", "r²SCAN+rVV10": {"reaction_energy_eV": 1.21}, "notes_on_the_results": {"doubts": ["At 250 °C its product mostly falls back."]}}]}}, "precursor_on_a_layer_with_one_molecule_missing": {"TiN(100)": {"not_searched": ["The clean face's reaction Mo(C₆H₆)₂ → C₁₂H₁₁Mo* + H*, by C–H scission, with the H going to the face's N wasn't searched here.", "The products of scission of one of its C–H bonds on the face's metal atoms didn't keep their bonds as DFT relaxed them."], "whole_molecule": {"held_by": "no bond or hydrogen bond, going by distances", "shortest_distances_Å": {"its C to the face's Ti": 3.25}, "height_of_its_Mo_above_the_undisturbed_layer's_highest_heavy_atom_Å": 1.0, "bader_charge_of_the_bound_molecule_e": 0.11, "binding_energy_eV": {"r²SCAN+rVV10": -1.08, "rev-vdW-DF2": -0.85, "optB88-vdW": -1.2, "spread": "0.35 eV (32%)"}, "vibrations": "estimated", "desorption": {"log10_prefactor_per_second_at_250_C": 16.4, "log10_rate_constant_per_second": {"r²SCAN+rVV10": [4.9, 7.1, 8.6], "rev-vdW-DF2": [7.6, 9.3, 10.4], "optB88-vdW": [3.4, 6.0, 7.6], "spread": [4.2, 3.3, 2.8]}}}}, "SiO₂": {"note": "These take the layer as given, though r²SCAN+rVV10 doesn't show it to stay at 150 or 250 or 350 °C.", "cell": "1.45 nm², with 121 atoms in the slab and its layer, 1×1 k-points and a cutoff of 540 eV", "not_searched": ["The clean face's reaction Mo(C₆H₆)₂ → Mo(C₆H₆)* + C₆H₆ wasn't searched here."], "whole_molecule": {"held_by": "no bond or hydrogen bond, going by distances", "shortest_distances_Å": {"its H to an inhibitor's O": 2.4}, "height_of_its_Mo_above_the_undisturbed_layer's_highest_heavy_atom_Å": 0.7, "bader_charge_of_the_bound_molecule_e": 0.04, "binding_energy_eV": {"r²SCAN+rVV10": -0.58, "rev-vdW-DF2": -0.5, "optB88-vdW": -0.79, "HSE06-D3(BJ)": -0.57, "spread": "0.29 eV (50%)"}, "vibrations": "estimated", "desorption": {"log10_prefactor_per_second_at_250_C": 16.4, "log10_rate_constant_per_second": {"r²SCAN+rVV10": [10.9, 12.0, 12.7], "rev-vdW-DF2": [11.8, 12.7, "at once"], "optB88-vdW": [8.4, 9.9, 11.0], "HSE06-D3(BJ)": [10.9, 12.0, 12.7], "spread": [3.4, 2.8, null]}}}, "other_reactions": [{"equation": "O–H* + Mo(C₆H₆)₂ → O–Mo(C₆H₆)(C₆H₆·H)*", "doubts": ["Some of these results are doubtful; see the notes after them."], "r²SCAN+rVV10": {"reaction_energy_eV": 0.35}, "notes_on_the_results": {"doubts": ["At 250 °C its product mostly falls back.", "Its saddle wasn't followed down to the reactants and the products."]}}]}}, "comparison": {"about": "These are calculated steps on ideal slabs, and no forecast of whether or where a film grows, even where the methods agree. A rule that we built on such steps called 22 of 50 published cases of selective deposition rightly (44%), where always saying “no selectivity” gets 25. What follows comes from the same states as the rates above. The precursor's uptake is how often an empty site gains it for at least a second. Where the bound molecule stays that long, every collision is assumed to count, less any that a calculated saddle before that state turns back. Otherwise it's the collisions times the chance of its likeliest reaction that leaves its central atom there. It has a range where a product can fall back or carry that atom off, or where the whole molecule, if it ignored its neighbours, would fill most sites but leaves within a second, as the further step that uses that state up takes a second or no time. Where r²SCAN+rVV10 has a by-product leave within that second, its calculated exit is the further step, and gives no range. By our own criterion the inhibitor stays where a lone molecule takes the layer's form within 100 s at 100 Pa, and then can't return to the gas within a second. A form that loses an H to a metal, or an acidic one to a bare metallic nitride's N or a metal's adsorbed O (whose hop to the metal is assumed), stays instead unless it's over 0.2 eV uphill in free energy, with that H adsorbed or gone as H₂ at 0.1 Pa, and always where we lack the H's energy. The layer is then taken to be complete, unless heat removes one of its molecules, or takes one over the top of a scission on a metal (other than a β hydrogen's), within a second, which may only thin it, and the precursor then has no rate. Nor has it where a form that wouldn't last crosses such a top, or loses one of two fragments other than H, sooner than it returns to the gas. Otherwise, where no form stays the surface is taken to be clean, though a few molecules may still break there, and where only another form does, whose layer wasn't calculated, the precursor has no rate. A layer is full by our own cut-off on what a further molecule gains, and a missing molecule's site is as it was before the inhibitor came. Further bonds, cross-links and reactions of a molecule's leftover ligands are left out, and only a few sorts of loss were searched. A form that has given off a by-product is assumed not to return, though on a hydroxylated oxide it might, by taking a neighbouring OH's proton.", "the_inhibitor's_fate": {"TiN(100)": {"note": "These leave out a possible way of decomposing, which wasn't searched.", "r²SCAN+rVV10": ["stays", "stays", "stays"], "rev-vdW-DF2": ["stays", "stays", "stays"], "optB88-vdW": ["stays", "stays", "stays"]}, "SiO₂": {"r²SCAN+rVV10": ["is thinned by heat", "is thinned by heat", "is thinned by heat"], "rev-vdW-DF2": ["is thinned by heat", "is thinned by heat", "is thinned by heat"], "optB88-vdW": ["is thinned by heat", "is thinned by heat", "is thinned by heat"], "HSE06-D3(BJ)": ["stays", "is thinned by heat", "is thinned by heat"], "ωB97M-V": ["is thinned by heat", "is thinned by heat", "is thinned by heat"]}}, "log10_of_the_precursor's_uptake_on_TiN(100)_over_that_on_SiO₂": {"without the inhibitor": {"r²SCAN+rVV10": ["-2.8 to 0.1", "-2.2 to 2.8", "-1.7 to 4.7"], "rev-vdW-DF2": ["-4.5 to -1.1", "-3.5 to 1.8", "-2.9 to 3.8"], "optB88-vdW": ["-7.0 to -3.7", "-6.0 to -0.2", "-5.0 to 2.1"], "spread": [4.2, 3.8, 3.3]}}, "at_250_C": {"the inhibitor": "By r²SCAN+rVV10, on TiN(100) the inhibitor stays, and on SiO₂ it is thinned by heat. On TiN(100) the layer's form lasts only if the H that it loses is carried off. On TiN(100) the layer may decompose far sooner than calculated, by a scission that wasn't searched. On SiO₂ heat removes a better-held molecule of the layer in about 10^-3 s (C₂H₃O₂* + H* → AcOH, +1.6 eV), but that uses up the acidic H, and so only thins it. What that leaves can differ from the calculated gap.", "without the inhibitor": "By r²SCAN+rVV10, on TiN(100) the precursor is taken up by reacting (Mo(C₆H₆)₂ → C₁₂H₁₁Mo* + H*, by C–H scission, on the face's metal atoms), at about 10^-2 s⁻¹. On SiO₂ the precursor is taken up by reacting (O–H* + Mo(C₆H₆)₂ → O–Mo(C₆H₆)(C₆H₆·H)*), at about 10^-5 s⁻¹, or at about 10^0 s⁻¹ if that product, which can fall back, is used up at once. On SiO₂ that reaction may have an easier way than the one that is given, so the rate may be too low. Its calculated uptake is left undecided between the two by all 3 methods."}}}